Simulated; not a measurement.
{"formula": "AgAsO4", "space_group": "C2/c", "property": "refractive index and optical absorption", "method": {"name": "r²SCAN by independent particles, moved to HSE06's gap, without excitons, local fields, phonons or spin–orbit coupling", "program": "dft", "known_error": "In our tests on 54 crystals with direct gaps over 1.2 eV, it missed the refractive index measured below the gap by 3% on average, while Abbe numbers were about a quarter too high, and absorption near the edge was often only half the measured."}, "notes": ["Local fields, which are strong in a molecule or a molecular ion, would lower the index most along its bonds, and can halve the birefringence.", "If this gap lies between the filled and the empty d levels of Ag, excitations within that shell can absorb light far below it.", "The onsets share the error of HSE06's gap. In our one test on a compound with trivalent Cu, Ag or Au, the mixed-valent AgO, HSE06's gap was a few tenths of an eV narrower than the measured one, though it often overstates other metals' gaps between d levels.", "Coordinates of k are in the reciprocal axes of the conventional cell.", "The remaining notes are on the crystal's structure and ground state.", "In our tests on oxides and fluorides of Cu or Ag that is beyond divalent, the gap in r²SCAN was typically 45 to 65% narrower than HSE06's, which may itself be too wide."], "structure": {"cell": {"a": 8.076, "b": 5.848, "c": 7.663, "beta": 96.52}, "sites": [["Ag", "4c", 0.25, 0.25, 0], ["As", "4e", 0, 0.0721, 0.25], ["O", "8f", 0.0197, 0.2355, 0.0696], ["O", "8f", 0.1817, 0.0764, 0.7803]], "relaxed_in": "r²SCAN", "starting_structure": "a guess, made by putting other elements into another crystal's structure, and relaxing or resizing it with learned potentials"}, "values": {"refractive_index_at_long_wavelengths": 2.14, "electronic_permittivity": 4.57, "refractive_index_at_589_nm": 2.31, "refractive_index_at_589_nm_by_polarisation": {"along b": 2.07, "at 48° from a": 2.35, "at 41° from c": 2.48}, "birefringence_at_long_wavelengths": 0.347, "birefringence_at_589_nm": 0.408, "abbe_number": 7.5, "onset_of_direct_absorption_at_1_per_μm_eV": 2.96, "onset_above_band_gap_eV": 0.17, "onset_of_direct_absorption_at_10_per_μm_eV": 3.22, "direct_absorption_at_589_nm_per_μm": 0, "efficiency_of_an_ideal_solar_cell_0.5_μm_thick_by_direct_absorption_percent": 5.4}, "ground_state": {"method": "r²SCAN", "program": "dft", "energy_above_hull_meV_per_atom": 75, "magnetic_order": "none"}, "notes_on_the_results": {"notes": ["Every transition is moved up by 1.24 eV, which makes the least direct gap 2.79 eV, as in HSE06. That is also its band gap.", "The transition across r²SCAN's least direct gap, at a point near k = (0.89, 0, −0.17), is forbidden or nearly so: its Kane energy 2|p|²/m is under 0.01 eV. No transition at that point up to 3.0 eV higher has a mean Kane energy of 1 eV.", "Some polarisation reaches 1 per μm at 2.92 eV, and at 3.07 eV all of them do, a spread of 0.15 eV. The first polarisation lies at 6° from a and the last nearly perpendicular to the ab plane, 86° apart.", "Up to 10 eV, the mean ε₂, smoothed by 0.1 eV, has peaks of 9.7 at 3.9 eV and 2.1 at 7.5 eV.", "Sunlight (AM1.5G) offers 3.2 mA/cm² above the band gap of 2.79 eV, of which a film 500 nm thick on a mirror, with no reflection at its front, absorbs 2.4. With only the radiative loss of a perfect absorber with that gap, a film's efficiency would be 5.4%.", "In hindsight, the test on AgO probably shows no error of HSE06's."]}, "run_times": {"this_property": ["HSE06 single point with band energies (12 atoms, 48 k-points, bands at 6 k-points): 17 s on 16 vCPUs (Intel Xeon).", "r²SCAN single point with independent-particle optics (12 atoms, 100 k-points, 50-point k-mesh for the optics, 97 bands, k·p interpolation between the k-points): 54 s on 4 vCPUs (AMD EPYC).", "r²SCAN single point with independent-particle optics (12 atoms, 100 k-points, 1 k-point for the optics, 18 empty bands): 17 s on 4 vCPUs (AMD EPYC).", "Together these used 9.3 vCPU-minutes."]}}